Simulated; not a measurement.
{"title": "Selective deposition: binding and first reactions of butanal on bare Pt(111)", "notation": "A star marks what is bound to the surface.", "series": [{"series": "Selective deposition: butanal on each surface", "what_changes": "the surface"}, {"series": "Selective deposition: each inhibitor on bare Pt(111)", "what_changes": "the inhibitor"}], "method": {"slab": "The slab was cut from the bulk crystal, with 4 atomic layers. The lowest 2 are held at the bulk's places. For this record DFT relaxed all but the 32 held atoms of the slab's 64 (Pt₆₄), in a periodic cell of 11.10 by 11.10 Å at 120° (1.07 nm²) that is 27.5 Å high.", "dft": "Plane-wave PAW DFT, with a cutoff of 570 eV (around which the plane waves fade out), a 3×3 mesh of k-points centred on Γ, Gaussian smearing of 0.2 eV and a dipole correction. Each gas is one molecule in a box, at the same cutoff. Structures were converged on r²SCAN+rVV10's own forces, to 0.03 eV/Å unless a doubt says otherwise, by our optimiser, in which a learned potential only chooses the next point. Each energy is then a single point with a search for lower electronic states, magnetic ones included. The values in optB88-vdW, rev-vdW-DF2 and RPBE are such single points on r²SCAN+rVV10's structures, and not those methods' own minima or saddles. RPBE has no dispersion term, so can put a state that dispersion binds, as it does a large adsorbed molecule, far too high.", "search_for_poses": "Poses of the whole molecule were proposed by the learned potential PET-MAD-S 1.6.0 and another learned potential, from 240 starts and by brief heating. DFT relaxed 6 of the lowest. The bound state is the lowest that stayed whole, of those and of the reactions' own starts, and a lower one may exist.", "search_for_reactions": "The sorts of reaction were chosen by rule, from the molecule's groups and the face's sites. Each was searched with the potential PET-MAD (PET-MAD-S 1.6, learned from r²SCAN without spin), with D3(BJ) added, from many docked starts at a few sites of each kind and from the lowest poses, by climbing from half-made bonds and by driving them. DFT followed the likeliest paths of the likeliest sorts, going by their tops and by how firmly their products are held. A product is its own path's, and a lower one may lie at another site. A saddle has a negative curvature in DFT, and was followed down on both sides. No barrier was searched for between the gas, the bound state and a path's own start. A lower path, or another reaction altogether, may exist.", "warnings": "The optimiser's points go through the program's interface for dynamics, which can warn of a trajectory's energy whenever the search jumps to an unrelated structure. A real change of electronic state at a given structure shows against its single point, and is then listed as a doubt.", "states": "All of these are r²SCAN+rVV10's, unless a key names another method. An atom's number is its place in the cell, and a bonded neighbour is any atom within about 1.3 times the sum of the covalent radii, which at a saddle can be a mere contact. Energies count from the surface before the step, with any arriving gas far away. An imaginary wavenumber is from DFT's curvature along a direction that the optimiser's model gave, so its size is a lower limit. Where a molecule has no bound empty level, its LUMO is a state of its box. A d band's centre is taken from 10 eV below the Fermi level to 5 eV above. The dipole is the whole cell's, and is positive where its positive end is on top. Lists of vibrations hold the other atoms still, and so can give a smaller imaginary one. Positions are those of the molecule and the atoms that hold it, with the vacuum along +z."}, "known_errors": ["This method's transition states missed our check against measurements: r²SCAN+rVV10 put 18 of 19, mostly of small molecules on silicon and metals, lower against the gas than experiments do, and was off by 0.38 eV on average (76% of their mean size, or 3.7 decades in a rate at 250 °C), and rev-vdW-DF2 by 0.30 eV (59%). A second check judged r²SCAN+rVV10's mean errors by pass marks that we fixed beforehand. Its measurements are mostly of small molecules, and its desorptions mostly of weakly bound ones, near 200 K. The 55 free-energy barriers to desorption from metals were 22% off, mostly too high, which passes, but is no better than guessing one value for all (rev-vdW-DF2 was 30% off, mostly too low, and misses). Without Au and Ag r²SCAN+rVV10's error is 32%, which would miss. The 31 on bare oxides and graphite were 18% off, which passes (rev-vdW-DF2 was 29% off, and misses). The 20 prefactors of desorption were 1.5 decades off, mostly too high, which only just passes, but is no better than guessing one value for all. The 16 free-energy barriers to a first reaction on metals were 26% off, mostly too low, which misses (rev-vdW-DF2 was 26% off, mostly too low, and misses). The 14 free-energy barriers to a layer's decomposition on metals were 51% off, mostly too high, which misses, and is no better than guessing one value for all (rev-vdW-DF2 was 50% off, and misses). The worst was four times too high, in a perfect layer that left its fragments no free site, and 3 more layers gave no value. The 10 chances that a precursor reacts at a collision were 4.2 decades off, too high in 8, which misses, and is no better than guessing one value for all (rev-vdW-DF2 was 4.0 decades off, too high in 8, and misses). About half of those references are our estimates from the dose that saturates a face, whereas the calculation is for its best site. The 12 chances that H₂ or CH₄ reacts at a collision with a metal were 1.6 decades off, too high in 12, which passes (rev-vdW-DF2 was 1.0 decades off, too high in 10, and passes). The 43 full layers' densities were 27% off, which misses. On metals the outcome was right for 42 of 43 molecules that react on heating, and 18 of 27 that leave whole, which misses. Another 5 of its slowest cases hadn't ended. No rate was checked for a precursor of Mo, Ru or Hf, on a native oxide, or for any precursor on a layer.", "In r²SCAN+rVV10, 39 bound states moved by 0.02 eV on average (1% of the binding), and by 0.2 eV at most. The tops of 34 fastest reactions moved by 0.11 eV (11% of the barrier): four were lower by 0.1 to 0.5 eV, and three were higher, the worst by 0.8 and 1.2 eV. Once a slower reaction's top fell by 0.5 eV, which made it the fastest. Both searches share their potentials and their rules for sites, so they can miss the same path.", "Outside the rates, energies are electronic ones, extrapolated to no smearing, with no zero-point, thermal or entropy terms and no spin–orbit coupling. They hold for this slab and coverage, and the slab's size wasn't varied for this case.", "The face is one ideal slab, without steps, defects or impurities other than any that its description names, and it carries one such molecule in each cell.", "These are calculated steps on ideal slabs, and no forecast of whether or where a film grows, even where the methods agree. A rule that we built on such steps called 22 of 50 published cases of selective deposition rightly (44%), where always saying “no selectivity” gets 25."], "doubts": ["Some of these results are doubtful; see the notes after them."], "binding": {"value": {"quantity": "adsorption energy, which is negative where it binds. With its sign turned it's the barrier to desorption, if none lies in the way of adsorption", "eV": {"r²SCAN+rVV10": -0.95, "optB88-vdW": -0.68, "rev-vdW-DF2": -0.64, "RPBE": 0.65}, "agreement": "The slab's 3 methods with dispersion agree on the sign, and span 0.31 eV, or 33% of r²SCAN+rVV10's value. RPBE, without dispersion, has the opposite sign to r²SCAN+rVV10."}, "relaxed_poses_above_the_lowest_in_r²SCAN+rVV10_eV": "0.00, 0.00, 0.03, 0.03, 0.08, 0.18. These are the relaxations' own energies, before any search for a lower magnetic state.", "held_by": "1 bond between its O and the face's Pt and 1 bond between its C and the face's Pt", "shortest_distances_Å": {"its O to the face's Pt": 2.03, "its C to the face's Pt": 2.16}, "its_most_stretched_bond": "C–O, by 11%", "states": {"the surface alone": {"bonded_neighbours_Å": {"Pt49": "9 Pt at 2.78 to 2.79", "Pt52": "9 Pt at 2.77 to 2.79"}, "bader_charges_e": {"Pt49": -0.05, "Pt52": -0.05}, "work_function_eV": 5.82, "d_band_centres_from_the_fermi_level_eV": {"Pt49": -2.43, "Pt52": -2.43}, "dipole_e_Å": 0.0}, "the free molecule": {"bonded_neighbours_Å": {"C68": "H77 1.11, O69 1.20, C67 1.50", "O69": "C68 1.20"}, "bader_charges_e": {"C68": 1.07, "O69": -1.17}, "homo_lumo_gap_eV": {"r²SCAN+rVV10": 4.53}}, "the bound molecule": {"bonded_neighbours_Å": {"Pt49": "C68 2.16, 9 Pt at 2.76 to 2.90", "Pt52": "O69 2.03, 9 Pt at 2.76 to 2.87", "C68": "H77 1.11, O69 1.33, C67 1.52, Pt49 2.16", "O69": "C68 1.33, Pt52 2.03"}, "bader_charges_e": {"Pt49": 0.02, "Pt52": 0.24, "C68": 0.63, "O69": -1.01, "sum over the atoms from the gas": -0.2}, "work_function_eV": 5.19, "dipole_e_Å": 0.37}}, "vibrations": {"method": "r²SCAN+rVV10, harmonic, with imaginary wavenumbers written as negative", "moving_atoms": "C4H8O", "zero_point_energy_less_the_reactants_eV": -0.01, "wavenumbers_per_cm": [3089, 3072, 3053, 3021, 2995, 2970, 2870, 2640, 1481, 1480, 1436, 1400, 1395, 1367, 1321, 1285, 1254, 1222, 1180, 1112, 1078, 1051, 990, 901, 838, 809, 719, 631, 516, 381, 309, 269, 216, 202, 154, 143, 87, 60, 30]}, "positions_Å": "Pt49 0.05 6.36 12.95; Pt52 1.40 3.96 12.88; C65 2.84 8.26 16.38; C66 2.41 6.89 15.87; C67 0.90 6.71 15.86; C68 0.41 5.60 14.94; O69 1.24 4.57 14.82; H70 3.92 8.36 16.36; H71 2.49 8.42 17.41; H72 2.41 9.05 15.76; H73 2.80 6.77 14.83; H74 2.88 6.08 16.43; H75 0.39 7.64 15.59; H76 0.55 6.45 16.87; H77 -0.65 5.32 15.10"}, "reactions": [{"sort": "scission of one of its C–H bonds", "equation": "butanal → C₄H₇O* + H*, by C–H scission", "reacting_bonds": {"where_the_path's_search_began": "at a C bonded to one C, one H and one O, with the molecule's H brought to a Pt atom bonded to nine Pt, and its C to a Pt atom bonded to nine Pt", "bonds_to_break": ["C68–H77"], "pairs_that_the_search_drew_together": ["H77–Pt60", "C68–Pt57"]}, "outcome": "One saddle was found on the path.", "doubts": ["Some of these results are doubtful; see the notes after them."], "values": [{"quantity": "barrier, from the bound molecule to the highest saddle", "eV": {"r²SCAN+rVV10": 0.12, "optB88-vdW": 0.15, "rev-vdW-DF2": 0.11, "RPBE": -0.03}, "agreement": "The slab's 3 methods with dispersion span 0.04 eV, or 33% of r²SCAN+rVV10's value."}, {"quantity": "energy of the highest saddle, from the reactants apart", "eV": {"r²SCAN+rVV10": -0.83, "optB88-vdW": -0.54, "rev-vdW-DF2": -0.53, "RPBE": 0.62}, "agreement": "The slab's 3 methods with dispersion agree on the sign, and span 0.30 eV, or 36% of r²SCAN+rVV10's value. RPBE, without dispersion, has the opposite sign to r²SCAN+rVV10."}, {"quantity": "reaction energy with all the products on the surface, from the reactants apart", "eV": {"r²SCAN+rVV10": -1.82, "optB88-vdW": -1.47, "rev-vdW-DF2": -1.45, "RPBE": -0.34}, "agreement": "The slab's 3 methods with dispersion agree on the sign, and span 0.37 eV, or 20% of r²SCAN+rVV10's value. RPBE, without dispersion, has the same sign as r²SCAN+rVV10."}], "states": [{"state": "the path's start", "is": "a minimum", "energy_eV": -0.9, "lengths_Å": {"C68–H77": 1.11, "H77–Pt60": 2.59, "C68–Pt57": 2.15}, "bonded_neighbours_Å": {"Pt57": "C68 2.15, 9 Pt at 2.77 to 2.88", "Pt60": "9 Pt at 2.73 to 2.86", "C68": "H77 1.11, O69 1.34, C67 1.51, Pt57 2.15", "H77": "C68 1.11"}, "bader_charges_e": {"Pt57": 0.02, "Pt60": -0.05, "C68": 0.62, "H77": 0.03, "sum over the atoms from the gas": -0.22}, "work_function_eV": 5.27, "dipole_e_Å": 0.32, "other_bonds_since_the_reactants": "Pt61–O69 formed"}, {"state": "the saddle", "is": "a saddle", "energy_eV": -0.83, "lengths_Å": {"C68–H77": 1.19, "H77–Pt60": 1.95, "C68–Pt57": 2.12}, "imaginary_wavenumber_per_cm": 46, "bonded_neighbours_Å": {"Pt57": "C68 2.12, 9 Pt at 2.78 to 2.86", "Pt60": "H77 1.95, 9 Pt at 2.71 to 2.96", "C68": "H77 1.19, O69 1.31, C67 1.51, Pt57 2.12", "H77": "C68 1.19, Pt60 1.95"}, "bader_charges_e": {"Pt57": 0.03, "Pt60": -0.03, "C68": 0.65, "H77": 0.0, "sum over the atoms from the gas": -0.2}, "work_function_eV": 5.24, "dipole_e_Å": 0.34, "other_bonds_since_the_reactants": "Pt61–O69 formed"}, {"state": "the path's end", "is": "a minimum", "energy_eV": -1.82, "lengths_Å": {"C68–H77": 2.86, "H77–Pt60": 1.54, "C68–Pt57": 1.96}, "bonded_neighbours_Å": {"Pt57": "C68 1.96, 9 Pt at 2.78 to 2.89", "Pt60": "H77 1.54, 9 Pt at 2.73 to 2.88", "C68": "O69 1.23, C67 1.50, Pt57 1.96", "H77": "Pt60 1.54"}, "bader_charges_e": {"Pt57": 0.06, "Pt60": -0.02, "C68": 0.88, "H77": 0.01, "sum over the atoms from the gas": 0.0}, "work_function_eV": 5.01, "dipole_e_Å": 0.48, "other_bonds_since_the_reactants": "Pt61–O69 formed"}], "vibrations_at_its_top": {"method": "r²SCAN+rVV10, harmonic, with imaginary wavenumbers written as negative", "moving_atoms": "C4H8O", "zero_point_energy_less_the_reactants_eV": -0.05, "wavenumbers_per_cm": [3099, 3088, 3057, 3039, 3016, 2982, 2930, 1819, 1495, 1490, 1465, 1440, 1399, 1366, 1322, 1306, 1253, 1242, 1120, 1112, 1104, 1052, 983, 904, 851, 843, 743, 630, 448, 356, 307, 252, 237, 219, 161, 108, 65, 38, -43]}, "positions_Å": {"the saddle": "Pt57 5.60 6.36 12.90; Pt60 6.93 3.89 12.79; Pt61 8.43 6.44 12.85; C65 4.50 7.84 17.39; C66 5.36 7.62 16.16; C67 5.63 6.13 15.93; C68 6.53 5.85 14.74; O69 7.73 6.38 14.78; H70 4.30 8.91 17.53; H71 4.99 7.47 18.29; H72 3.54 7.33 17.30; H73 4.85 8.03 15.27; H74 6.31 8.15 16.24; H75 4.70 5.58 15.79; H76 6.14 5.71 16.81; H77 6.59 4.68 14.54", "the path's end": "Pt57 5.62 6.42 12.95; Pt60 6.97 3.94 12.89; Pt61 8.39 6.45 12.85; C65 3.87 8.19 17.27; C66 4.89 8.08 16.15; C67 5.32 6.62 15.93; C68 6.29 6.53 14.78; O69 7.51 6.54 14.97; H70 3.59 9.23 17.44; H71 4.27 7.79 18.21; H72 2.96 7.62 17.03; H73 4.46 8.47 15.22; H74 5.77 8.69 16.36; H75 4.44 6.01 15.69; H76 5.81 6.23 16.82; H77 7.01 3.78 14.42"}, "notes_on_the_results": {"doubts": ["The program warned of the electronic state or energy of the surface before the step (unconfirmed nonmagnetic state).", "The program warned of the electronic state or energy of the path's start (unconfirmed nonmagnetic state).", "The program warned of the electronic state or energy of the saddle (unconfirmed nonmagnetic state).", "The program warned of the electronic state or energy of the path's end (unconfirmed nonmagnetic state)."]}}], "rates": {"about": "Rates are by transition-state theory, from each named method's energies on r²SCAN+rVV10's structures, with a value for each temperature. The spread is the range of the methods' logarithms. rev-vdW-DF2 and optB88-vdW are close kin, so their agreement shows little. Gases are ideal, with their translation, rigid rotation, symmetry number and spin. Calculated vibrations are r²SCAN+rVV10's harmonic ones, of the whole molecule and of the surface's light atoms that it engages. A small imaginary one counts as real, and any under 50 cm⁻¹ is raised to that. Every site is taken to cover 0.2 nm², to match the calculated one, to ignore its neighbours and to trap each molecule that strikes it while it's empty. Desorption follows from that by detailed balance. “At once” marks a constant over kT/h, about 10¹³ s⁻¹, where this theory fails and no spread is given. A reaction's rate is how fast an unreacted site is converted for good, if that were its only reaction. A product can fall back until its by-product leaves, or until a further step uses it up, which is assumed to take a second. Only the time that a site spends unreacted is counted, so a rate can exceed that step's. An H atom that splits off an arriving molecule on a metal is assumed not to return. The rate includes the wait for a molecule, so it can't exceed the collisions, and methods that all reach that limit may still differ on the barrier. Tunnelling, other conformers and a weakly bound molecule's free gliding are left out, so the spread isn't the whole error. These are single steps on an ideal face, and not rates of growth.", "celsius": [150, 250, 350, 450], "gas_pressure_Pa": 10, "log10_collisions_with_a_site_per_second": [4.5, 4.4, 4.4, 4.4], "the_whole_molecule": {"vibrations": "calculated", "entropy_of_adsorption_J_per_mol_K_at_250_C_and_1_bar": -194, "desorption": {"log10_prefactor_per_second_at_250_C": 18.3, "arrhenius_activation_energy_eV_at_250_C": {"r²SCAN+rVV10": 0.9, "rev-vdW-DF2": 0.59, "optB88-vdW": 0.64}, "log10_rate_constant_per_second": {"r²SCAN+rVV10": [7.5, 9.6, 11.0, 12.0], "rev-vdW-DF2": [11.2, 12.6, "at once", "at once"], "optB88-vdW": [10.7, 12.2, "at once", "at once"], "spread": [3.7, 3.0, null, null]}}, "log10_share_of_sites_taken_if_it_did_not_react": {"r²SCAN+rVV10": [-3.0, -5.2, -6.6, -7.6], "rev-vdW-DF2": [-6.7, -8.2, -9.1, -9.8], "optB88-vdW": [-6.2, -7.7, -8.7, -9.5], "spread": [3.7, 3.0, 2.5, 2.2]}}, "reactions": [{"equation": "butanal → C₄H₇O* + H*, by C–H scission", "note": "By r²SCAN+rVV10 at 350 °C its H could return within a second, so its rate holds only if that H is carried off.", "vibrations": "calculated", "over_its_transition_state_from_the_bound_molecule": {"log10_prefactor_per_second_at_250_C": 12.5, "arrhenius_activation_energy_eV_at_250_C": {"r²SCAN+rVV10": 0.09, "rev-vdW-DF2": 0.07, "optB88-vdW": 0.11}, "log10_rate_constant_per_second": {"r²SCAN+rVV10": [11.5, 11.7, 11.8, 11.9], "rev-vdW-DF2": [11.7, 11.8, 11.9, 12.0], "optB88-vdW": [11.2, 11.4, 11.6, 11.7], "spread": [0.5, 0.4, 0.3, 0.3]}}, "log10_reverse_rate_constant_per_second": {"r²SCAN+rVV10": [-0.1, 2.1, 3.6, 4.7], "rev-vdW-DF2": [0.8, 2.9, 4.3, 5.3], "optB88-vdW": [0.6, 2.7, 4.1, 5.2], "spread": [0.9, 0.8, 0.7, 0.6]}, "log10_chance_that_a_colliding_molecule_reacts_before_it_leaves": {"r²SCAN+rVV10": [0.0, 0.0, -0.1, -0.3], "rev-vdW-DF2": [-0.1, -0.9, -1.6, -2.1], "optB88-vdW": [-0.1, -0.8, -1.6, -2.1], "spread": [0.1, 0.9, 1.5, 1.8]}, "log10_rate_per_site_per_second": {"r²SCAN+rVV10": [4.5, 4.4, 4.3, 4.0], "rev-vdW-DF2": [4.3, 3.6, 2.8, 2.2], "optB88-vdW": [4.4, 3.6, 2.8, 2.3], "spread": [0.2, 0.8, 1.5, 1.8]}}]}, "notes_on_the_results": {"doubts": ["The program warned of the electronic state or energy of the surface alone (unconfirmed nonmagnetic state).", "The program warned of the electronic state or energy of the bound molecule (unconfirmed nonmagnetic state)."]}, "run_times": ["placing of the adsorbate's starts, by geometry alone: 3 s on 4 vCPUs (Intel Xeon).", "relaxations with a learned potential, and not DFT, 2 runs (77 atoms): 1 to 21 s each on one shared H100.", "anneals by molecular dynamics, and relaxations with a learned potential, and not DFT, 2 runs (77 atoms): 48 to 51 s each on one shared H100.", "search for poses with the learned potential PET-MAD-S 1.6.0 and D3 (77 atoms): 755 s on 16 vCPUs (AMD EPYC).", "r²SCAN+rVV10 relaxation, with the learned potential PET-MAD choosing the steps, 8 runs (64 to 77 atoms): 112 to 336 s each on 16 vCPUs (AMD EPYC, Intel Xeon).", "r²SCAN+rVV10 single point, with a search for lower electronic states, 6 runs (64 to 77 atoms): 1,765 to 6,684 s each on 16 vCPUs (AMD EPYC, Intel Xeon).", "r²SCAN+rVV10 relaxation of a molecule in the DFT code, with the learned potential PET-MAD choosing the steps (13 atoms): 29 s on 8 vCPUs (AMD EPYC).", "r²SCAN+rVV10 single point of a molecule in the DFT code, with a search for lower electronic states (13 atoms): 42 s on 8 vCPUs (AMD EPYC).", "search for the step's paths with the learned potential PET-MAD and D3(BJ) (77 atoms): 2,172 s on 32 vCPUs (Intel Xeon).", "r²SCAN+rVV10 search for saddles and their ends in the DFT code, with the learned potential PET-MAD choosing the steps (77 atoms): 1,971 s on 32 vCPUs (AMD EPYC).", "rev-vdW-DF2 single point of a molecule in the DFT code, with a search for lower electronic states (13 atoms): 83 s on 8 vCPUs (Intel Xeon).", "optB88-vdW single point of a molecule in the DFT code, with a search for lower electronic states (13 atoms): 82 s on 8 vCPUs (Intel Xeon).", "RPBE single point of a molecule in the DFT code, with a search for lower electronic states (13 atoms): 17 s on 8 vCPUs (Intel Xeon).", "rev-vdW-DF2 single point, with a search for lower electronic states, 2 runs (64 to 77 atoms): 295 to 460 s each on 16 vCPUs (AMD EPYC).", "optB88-vdW single point, with a search for lower electronic states, 2 runs (64 to 77 atoms): 292 to 533 s each on 16 vCPUs (AMD EPYC).", "RPBE single point, with a search for lower electronic states, 2 runs (64 to 77 atoms): 306 to 1,172 s each on 16 vCPUs (AMD EPYC, Intel Xeon).", "rev-vdW-DF2 single points on 3 structures in the DFT code, with a search for lower electronic states (77 atoms): 2,224 s on 16 vCPUs (AMD EPYC).", "optB88-vdW single points on 3 structures in the DFT code, with a search for lower electronic states (77 atoms): 1,436 s on 16 vCPUs (AMD EPYC).", "RPBE single points on 3 structures in the DFT code, with a search for lower electronic states (77 atoms): 2,128 s on 16 vCPUs (Intel Xeon).", "r²SCAN+rVV10 force constants by finite differences in the DFT code, 9 runs (77 atoms): 1,025 to 7,779 s each on 16 vCPUs (AMD EPYC, Intel Xeon).", "r²SCAN+rVV10 force constants by finite differences in the DFT code (13 atoms): 595 s on 8 vCPUs (Intel Xeon)."]}